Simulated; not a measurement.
{"formula": "PtS", "space_group": "P4_2/m", "property": "self-trapping of a carrier as a small polaron", "of": {"carrier": "electron"}, "method": {"name": "r²SCAN supercell at one k-point, searched from several distortions in PBEsol, with the carrier's self-interaction avoided by taking its energy from an orbital of the distorted, neutral cell and its forces from a run with a twentieth of it", "program": "VASP 6.6.1, with our DFT code for the permittivities", "known_error": "In 34 cases in oxides and halides, of which only three were free holes, it agreed with measurement on whether a carrier traps itself."}, "notes": ["A starting distortion around a single atom was calculated for Pt, and for no other element.", "The values leave out spin–orbit coupling.", "The remaining notes are on the crystal's structure and ground state.", "A real form can lie above another if it is made at high pressure or temperature. DFT can also misrank two forms, as r²SCAN puts rutile above anatase, and hcp Co above bcc."], "caution": "The crystal's structure or ground state is in some doubt; see the notes after the results.", "values": {"trapping_energy_eV": 0.0}, "structure": {"cell": {"a": 6.45, "c": 6.616}, "sites": [["Pt", "2c", 0, 0.5, 0], ["Pt", "2e", 0, 0, 0.25], ["Pt", "4j", 0.4709, 0.2556, 0], ["S", "8k", 0.1937, 0.3072, 0.2269]], "relaxed_in": "r²SCAN", "starting_structure": "a calculated one from the Materials Project"}, "ground_state": {"method": "r²SCAN", "program": "our DFT code", "energy_above_hull_meV_per_atom": 36, "magnetic_order": "none"}, "notes_on_the_results": {"notes": ["The supercell has 64 atoms, and its images lie 11.3 Å apart. In that cell, at one mean-value k-point, away from Γ, VASP relaxed four starting distortions with PBEsol, in which none bound the electron, and then the likeliest of them with r²SCAN. In r²SCAN, at that k-point, the undistorted cell's lowest empty orbital is 73% on Pt and 27% on S, counting only what lies within spheres about the atoms, which would miss much of it if it is s-like.", "No self-trapped electron was found. From the likeliest starting structure it spread too far to count as localised in both functionals, even when the forces that it exerts on the atoms were artificially increased. So the trapping energy is given as 0. A large polaron, wider than the cell, isn't ruled out.", "The remaining notes are on the crystal's structure and ground state.", "The crystal lies 36 meV per atom above another structure of this formula, a measured one (COD 1011334) in space group P4_2/mmc.", "In r²SCAN, a gap as narrow as this crystal's is often half the real one, or less."]}, "run_times": {"this_property": ["Our DFT code, r²SCAN single point (16 atoms, 36 k-points): 6 s on 4 vCPUs (AMD EPYC).", "Our DFT code, r²SCAN DFPT permittivity and Born charges with their ground state (16 atoms, 32 k-points): 2.5 min on 16 vCPUs (AMD EPYC).", "Our DFT code, r²SCAN DFPT Γ-point phonons with their ground state (16 atoms, 32 k-points): 10 min on 16 vCPUs (AMD EPYC)."]}}